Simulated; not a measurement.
{"material": "amorphous SiO₂/largely crystalline HfO₂ with an oxide layer of 75% Al and 25% Sc", "family": "dipole layers between amorphous silica and largely crystalline hafnia", "design": {"dopant": "Sc", "codopant": "Al", "share": 75}, "added_cations_1e14_per_cm2": {"Al": 5.44, "Sc": 1.81}, "method": "Learned potentials made this structure. NEP89 quenched the two films, and PET-MAD relaxed them, and then, with every mass set to 25 u, melted the middle of the stack at 5000 K, held it at 3200 K for 4.5 ps, cooled it to 1400 K in 9 ps and then to 100 K, and relaxed it. r²SCAN at 500 eV (PAW, Γ point, dipole correction) then relaxed it for up to 12 steps, towards 0.12 eV/Å. Atoms tagged 0 stayed where the potentials put them, and those tagged 2 moved as one body. The undoped stacks' and crystalline oxides' values were calculated beforehand in the DFT code, with the same PAW files. A threshold shift is the vacuum step of a blank, which is the same stack with a layer of HfO₂, less this stack's.", "check_against_measurements": "This method missed its check: for six elements, differences between mean shifts were 0.32 V off, where 0.25 was allowed and predicting no change gives 0.44. That supports a large change's direction, and not its size. The other quantities are unchecked. Measured with Al alone, in other stacks: +40 mV for each 10¹⁴/cm² (Suarez-Segovia et al., IEEE Electron Device Letters), and +0.12 V for 0.56 nm of its oxide (Zheng et al., IEEE Transactions on Electron Devices, 2022). Measured with Sc alone, in other stacks: −0.05 V for a whole film of its oxide, with fixed charge taken out (Adachi et al., ECS Transactions 11(4), 157, 2007).", "limits": "There is no silicon channel, gate metal or fixed charge, and the layer was put at the interface by hand. The potentials have no explicit long-range electrostatics. PET-MAD's energies favour large dipoles more than r²SCAN's do, so it probably exaggerates differences between layers. The slab's free faces can set its gap. The melt's height is fixed by an assumed volume for each oxide, which the added thickness mostly repeats.", "note": "This is one small glass. Its step scatters from glass to glass by 0.6 to 1.2 V, depending on the layer, so only the mean of many is a prediction. A state's shares are as the DFT code divides it among the atoms, and another division would give other shares.", "zero_of_the_shifts": "The blank only adds HfO₂ to HfO₂, which should shift nothing, yet its vacuum step lies 0.26 ± 0.05 V from that of the stack with no layer, for an unknown cause. So the zero of these shifts is unsure by about that much, and those from the blank were mostly more negative than the measured ones.", "threshold_shift_of_all_cells_V": {"mean": 0.098, "standard_error": 0.076, "cells": 128, "mean_from_the_stack_with_no_layer": 0.363}, "r2SCAN": {"vacuum_step_hafnia_less_silica_eV": -1.968, "slab_gap_eV": 4.279, "highest_filled_state_shares": {"Si": 0.03, "O": 0.95, "Hf": 0.01, "Al": 0.01, "Sc": 0.0}, "lowest_empty_state_shares": {"Si": 0.0, "O": 0.4, "Hf": 0.6, "Al": 0.0, "Sc": 0.0}, "threshold_shift_V": 0.036, "largest_force_left_eV_per_angstrom": 0.081, "dopants": {"Al": {"effective_coordination_number": 3.99, "oxygen_bond_angstrom": 1.778, "share_of_its_oxygens_on_Si": 0.44, "share_of_its_oxygens_on_Hf": 0.5}, "Sc": {"effective_coordination_number": 4.74, "oxygen_bond_angstrom": 2.073, "share_of_its_oxygens_on_Si": 0.0, "share_of_its_oxygens_on_Hf": 0.78}}, "Si_O_Si_bridges": 43, "oxygens_on_one_Si": 10, "O_O_bonds": 0}, "structure_from_the_learned_potentials": {"cell_angstrom": [10.5, 10.5, 29.0], "elements": "Si O O O O Si Si O O O Si O Si O O Si Si O Si Si O O O O O O O Si O O Si O O O O O O O Si O Si Si O O Si O Si O O O O Si O O O O Si O O O Si O O Si O O Si O O Si Si Si O Hf Hf O O O O O O O O Hf O Hf O O O O O Hf O Hf O Hf O O O O O Hf Hf O O Hf Hf O O O O O Hf Hf O O O O Hf Hf O O O O Hf Hf O O O O Hf Hf O O Hf Hf O Hf Hf O O O Hf O O O O O Al O Al O Al Al Sc O O Al Sc O O O Al O", "tags": "00000101101101110010101010110010110000110110010101101101111000011010010022122212111111222121212112212111221211122211112212211211122222211221221111111111111111111111", "positions_angstrom": [[2.89, 8.423, 6.069], [7.888, 6.806, 6.417], [8.286, 2.009, 7.396], [9.665, 8.575, 5.921], [4.387, 8.602, 5.494], [9.113, 2.29, 12.536], [6.776, 9.222, 8.951], [4.134, 3.35, 10.033], [1.003, 4.748, 13.428], [8.072, 8.752, 8.087], [9.945, 8.761, 11.298], [10.399, 5.313, 10.956], [1.938, 3.24, 7.136], [7.164, 0.016, 9.864], [10.458, 8.744, 17.772], [9.288, 6.156, 10.133], [1.843, 8.073, 8.61], [3.144, 2.26, 6.657], [8.451, 4.398, 14.363], [1.388, 6.0, 6.611], [6.155, 2.139, 10.835], [4.971, 0.527, 5.904], [3.131, 8.597, 12.836], [1.742, 9.541, 5.712], [7.922, 6.294, 11.053], [8.966, 5.626, 8.606], [9.899, 7.688, 10.071], [6.172, 3.213, 15.93], [0.643, 9.047, 8.069], [0.4, 2.81, 6.832], [0.363, 1.194, 10.389], [2.182, 4.626, 6.373], [6.202, 7.767, 12.848], [9.945, 1.909, 13.82], [7.006, 9.18, 5.659], [5.868, 2.868, 6.348], [1.496, 6.551, 8.142], [10.315, 5.756, 6.314], [2.119, 7.878, 11.736], [6.4, 8.143, 10.137], [8.16, 8.385, 6.492], [6.746, 0.72, 11.302], [7.996, 1.137, 12.243], [10.125, 0.452, 6.441], [8.85, 5.644, 6.982], [1.984, 1.463, 10.361], [0.329, 9.528, 6.531], [2.227, 8.335, 10.17], [4.987, 1.571, 8.408], [10.095, 2.321, 11.243], [2.274, 6.296, 11.76], [9.874, 1.693, 7.413], [10.433, 10.231, 10.911], [5.644, 10.374, 12.098], [2.157, 7.042, 5.634], [7.075, 6.082, 17.704], [7.191, 7.691, 11.502], [2.022, 3.8, 11.342], [8.446, 8.697, 11.942], [5.635, 9.435, 7.824], [4.702, 1.822, 6.815], [6.578, 3.609, 8.71], [3.113, 8.473, 7.686], [1.22, 5.051, 11.902], [5.609, 1.68, 16.055], [1.97, 3.516, 8.721], [2.568, 2.987, 10.113], [10.328, 1.296, 8.898], [8.047, 4.34, 6.518], [5.49, 2.683, 9.498], [7.188, 3.207, 7.24], [5.518, 9.542, 6.21], [3.484, 2.021, 21.678], [10.483, 0.55, 23.072], [8.703, 7.409, 18.03], [6.979, 2.02, 21.683], [5.228, 4.508, 23.448], [5.234, 6.949, 23.499], [3.874, 5.622, 17.611], [5.235, 9.757, 23.445], [1.854, 5.788, 19.173], [8.557, 3.788, 12.846], [7.252, 0.982, 18.382], [5.277, 7.168, 18.11], [10.409, 6.248, 17.668], [10.47, 4.885, 19.316], [10.48, 4.548, 21.491], [10.478, 7.272, 21.686], [10.488, 9.799, 21.487], [6.87, 8.558, 17.854], [1.736, 9.754, 23.442], [1.831, 6.879, 17.309], [3.48, 4.549, 21.493], [3.524, 4.534, 19.346], [10.481, 2.023, 21.685], [7.022, 4.734, 19.315], [4.603, 10.427, 17.496], [3.481, 7.269, 21.689], [8.729, 4.508, 23.447], [8.736, 8.887, 19.708], [6.986, 7.268, 21.68], [3.515, 9.694, 19.25], [6.915, 7.47, 14.973], [10.414, 3.55, 17.835], [1.735, 1.696, 23.495], [3.484, 0.55, 23.07], [5.275, 1.83, 18.289], [8.727, 6.952, 23.506], [3.886, 10.085, 14.599], [5.087, 0.554, 19.817], [8.591, 3.412, 19.709], [3.487, 9.794, 21.488], [6.982, 5.802, 23.075], [8.73, 3.138, 21.974], [6.577, 3.432, 17.555], [1.768, 8.722, 19.926], [5.151, 6.914, 15.826], [8.734, 6.008, 19.59], [6.98, 0.552, 23.074], [8.731, 8.388, 21.971], [5.227, 8.497, 19.802], [1.729, 4.504, 23.447], [8.735, 9.761, 23.439], [5.266, 5.831, 19.626], [1.473, 2.248, 17.995], [1.731, 8.385, 21.971], [5.005, 4.13, 15.358], [2.001, 0.376, 18.567], [1.033, 10.375, 14.57], [5.229, 1.701, 23.501], [5.23, 3.14, 21.973], [5.234, 8.386, 21.972], [1.725, 6.946, 23.501], [6.982, 9.798, 21.49], [10.476, 5.8, 23.077], [6.81, 9.848, 19.404], [1.694, 3.331, 19.79], [1.732, 3.138, 21.971], [3.478, 5.8, 23.078], [3.387, 8.095, 17.952], [8.729, 1.701, 23.5], [6.982, 4.546, 21.492], [0.203, 9.889, 19.392], [3.462, 2.869, 18.015], [9.978, 0.818, 16.486], [8.645, 7.997, 15.916], [2.243, 5.477, 15.789], [10.222, 1.266, 19.067], [4.063, 5.45, 15.874], [9.741, 4.562, 15.295], [0.412, 1.432, 15.101], [6.181, 9.412, 14.837], [5.108, 10.483, 15.807], [5.064, 9.303, 13.305], [8.878, 2.141, 17.958], [7.549, 3.248, 15.145], [5.311, 3.312, 19.819], [2.35, 9.25, 14.426], [10.284, 9.293, 15.883], [1.613, 8.17, 15.656], [7.608, 5.778, 14.294], [0.624, 8.257, 12.327], [0.959, 4.358, 15.098], [1.422, 2.71, 15.813]]}, "structure_after_r2SCAN": {"cell_angstrom": [10.5, 10.5, 29.0], "elements": "Si O O O O Si Si O O O Si O Si O O Si Si O Si Si O O O O O O O Si O O Si O O O O O O O Si O Si Si O O Si O Si O O O O Si O O O O Si O O O Si O O Si O O Si O O Si Si Si O Hf Hf O O O O O O O O Hf O Hf O O O O O Hf O Hf O Hf O O O O O Hf Hf O O Hf Hf O O O O O Hf Hf O O O O Hf Hf O O O O Hf Hf O O O O Hf Hf O O Hf Hf O Hf Hf O O O Hf O O O O O Al O Al O Al Al Sc O O Al Sc O O O Al O", "tags": "00000101101101110010101010110010110000110110010101101101111000011010010022122212111111222121212112212111221211122211112212211211122222211221221111111111111111111111", "positions_angstrom": [[2.89, 8.423, 6.069], [7.888, 6.806, 6.417], [8.286, 2.009, 7.396], [9.665, 8.575, 5.921], [4.387, 8.602, 5.494], [9.087, 2.208, 12.454], [6.776, 9.222, 8.951], [4.136, 3.356, 10.013], [0.879, 4.672, 13.338], [8.072, 8.752, 8.087], [9.969, 8.702, 11.288], [10.41, 5.204, 10.852], [1.938, 3.24, 7.136], [7.158, 0.016, 9.841], [10.362, 8.533, 17.551], [9.306, 6.114, 10.114], [1.843, 8.073, 8.61], [3.144, 2.26, 6.657], [8.357, 4.257, 14.235], [1.388, 6.0, 6.611], [6.126, 2.115, 10.84], [4.971, 0.527, 5.904], [3.173, 8.424, 12.757], [1.742, 9.541, 5.712], [7.953, 6.242, 11.04], [8.966, 5.626, 8.606], [9.931, 7.636, 10.061], [6.087, 3.027, 15.741], [0.643, 9.047, 8.069], [0.4, 2.81, 6.832], [0.401, 1.124, 10.36], [2.182, 4.626, 6.373], [6.181, 7.662, 12.75], [9.886, 1.853, 13.764], [7.006, 9.18, 5.659], [5.868, 2.868, 6.348], [1.496, 6.551, 8.142], [10.315, 5.756, 6.314], [2.121, 7.75, 11.682], [6.427, 8.111, 10.104], [8.16, 8.385, 6.492], [6.708, 0.681, 11.274], [7.978, 1.049, 12.198], [10.125, 0.452, 6.441], [8.85, 5.644, 6.982], [2.022, 1.391, 10.294], [0.329, 9.528, 6.531], [2.242, 8.296, 10.161], [4.987, 1.571, 8.408], [10.128, 2.238, 11.221], [2.256, 6.172, 11.678], [9.874, 1.693, 7.413], [10.483, 10.16, 10.895], [5.609, 10.297, 12.03], [2.157, 7.042, 5.634], [7.006, 5.862, 17.482], [7.212, 7.634, 11.452], [2.028, 3.672, 11.358], [8.463, 8.638, 11.924], [5.635, 9.435, 7.824], [4.702, 1.822, 6.815], [6.578, 3.609, 8.71], [3.113, 8.473, 7.686], [1.192, 4.936, 11.827], [5.549, 1.491, 15.889], [1.97, 3.516, 8.721], [2.584, 2.932, 10.084], [10.328, 1.296, 8.898], [8.047, 4.34, 6.518], [5.492, 2.681, 9.495], [7.188, 3.207, 7.24], [5.518, 9.542, 6.21], [3.406, 1.752, 21.45], [10.405, 0.282, 22.843], [8.64, 7.178, 17.817], [6.902, 1.752, 21.455], [5.151, 4.239, 23.22], [5.157, 6.681, 23.271], [3.805, 5.384, 17.412], [5.158, 9.489, 23.216], [1.793, 5.532, 18.975], [8.507, 3.702, 12.704], [7.188, 0.755, 18.184], [5.202, 6.927, 17.899], [10.35, 6.039, 17.5], [10.397, 4.646, 19.106], [10.403, 4.28, 21.263], [10.4, 7.003, 21.458], [10.411, 9.531, 21.259], [6.783, 8.333, 17.606], [1.658, 9.486, 23.214], [1.762, 6.679, 17.139], [3.403, 4.281, 21.264], [3.456, 4.287, 19.126], [10.404, 1.755, 21.457], [6.952, 4.506, 19.099], [4.532, 10.213, 17.323], [3.404, 7.001, 21.46], [8.652, 4.24, 23.219], [8.655, 8.63, 19.485], [6.908, 6.999, 21.452], [3.439, 9.46, 19.045], [6.818, 7.307, 14.847], [10.346, 3.321, 17.631], [1.658, 1.428, 23.266], [3.406, 0.282, 22.841], [5.211, 1.605, 18.106], [8.65, 6.684, 23.278], [3.815, 9.983, 14.461], [5.024, 0.31, 19.626], [8.516, 3.163, 19.492], [3.41, 9.526, 21.26], [6.904, 5.533, 22.847], [8.652, 2.87, 21.745], [6.478, 3.242, 17.365], [1.685, 8.457, 19.693], [5.027, 6.716, 15.634], [8.651, 5.764, 19.376], [6.903, 0.284, 22.846], [8.653, 8.119, 21.743], [5.159, 8.249, 19.579], [1.651, 4.236, 23.219], [8.658, 9.492, 23.211], [5.197, 5.582, 19.415], [1.401, 2.001, 17.804], [1.653, 8.117, 21.743], [4.907, 3.926, 15.172], [1.919, 0.121, 18.35], [0.981, 10.209, 14.379], [5.152, 1.433, 23.273], [5.153, 2.872, 21.745], [5.157, 8.118, 21.744], [1.648, 6.678, 23.272], [6.904, 9.529, 21.262], [10.399, 5.532, 22.848], [6.73, 9.605, 19.173], [1.616, 3.078, 19.578], [1.655, 2.87, 21.743], [3.401, 5.531, 22.85], [3.329, 7.868, 17.756], [8.652, 1.432, 23.272], [6.905, 4.277, 21.264], [0.132, 9.648, 19.171], [3.392, 2.621, 17.822], [9.964, 0.619, 16.324], [8.594, 7.802, 15.716], [2.139, 5.286, 15.635], [10.158, 1.031, 18.885], [3.96, 5.245, 15.67], [9.63, 4.423, 15.187], [0.385, 1.248, 14.946], [6.108, 9.254, 14.715], [5.042, 10.317, 15.653], [5.007, 9.179, 13.185], [8.817, 1.899, 17.765], [7.463, 3.066, 14.959], [5.24, 3.063, 19.616], [2.314, 9.101, 14.298], [10.221, 9.09, 15.669], [1.567, 8.009, 15.5], [7.486, 5.614, 14.175], [0.646, 8.156, 12.307], [0.841, 4.177, 14.973], [1.374, 2.535, 15.651]]}, "run_times": ["melt and quench of 2 cells with the learned potential PET-MAD, 64 runs (164 atoms): 2,439 to 7,395 s each on 4 vCPUs (AMD EPYC, Intel Xeon).", "r²SCAN relaxation, 128 runs (164 atoms): 96 to 941 s each on 16 vCPUs (AMD EPYC, Intel Xeon).", "HSE06 single point, 4 runs (164 atoms): 360 to 808 s each on 16 vCPUs (AMD EPYC, Intel Xeon)."]}